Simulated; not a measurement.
{"formula": "Cs2Ca2NpO6", "space_group": "C2/m", "property": "orbital make-up of the electronic states", "method": {"name": "r²SCAN+U (U = 1 eV on Np), with Löwdin's projections of the states", "program": "dft", "known_error": "We haven't tested it with a U on an f shell, and without a U another choice of orbitals often changes a share by 10 to 60% of itself, and typically moves a centre by 0.1 eV, or by 0.3 for an early metal's d and 0.7 for a metal's p."}, "notes": ["The DFT code projects the states on free atoms' orbitals, made orthogonal by Löwdin's method, and our own script averages over energy, so counts and shares are approximate.", "A shell's centre is the mean energy of the middle 80% of its filled states, over all its element's atoms, and its marks are the means around their 10% and 90% points. Its count includes its share of the bonds, so a formally empty shell has one too.", "What a shell has below the lowest energy that is counted, as in the 2s bands of N, O and F, is left out, so its count can be short.", "Energies are from the valence-band top, and states are counted down to −12 eV, or −17 for Cs 5p. A shell may have gaps between its marks, so its centre is a mean and needn't be a level. Weight in a distant band can pull a mark far out, and the centre too.", "The U lowers the filled states of the shell that it acts on and raises the empty ones, so these figures depend on its size.", "In reality the 5f states of Np are much changed by spin–orbit coupling and by correlation, which are left out, so their figures are only a rough guide.", "The shares of the highest filled and the lowest empty state are means over any states that are degenerate with them. Those within 0.3 eV can differ, since a flatter band nearby can outweigh that state.", "The rest of the states lies in shells that aren't named, such as most elements' outer s, or in no orbital, as between the atoms. Most metals' empty p shells aren't projected on, so their neighbours' counts and shares take in part of that weight.", "The empty d shell of Ca is projected on for the shares, and not for the counts.", "The empty d shell of Cs isn't projected on, so the other atoms' shares take in part of that weight.", "The d shells of Ca and Np are wide enough to take in part of the neighbours' states, so their weight in the filled states can be too high.", "These states are calculated without spin–orbit coupling, which would split Cs 5p.", "The remaining notes are on the crystal's structure and ground state.", "The ground state's moments on neptunium are the spins alone, without the orbital moments that spin–orbit coupling brings. The real moments on neptunium, and their order, may be quite different, or they may vanish.", "With spin–orbit coupling a gap in r²SCAN+U is usually too narrow, so it needn't be nearer the real one than the gap without.", "r²SCAN+U can choose the wrong magnetic order, or give one to a crystal that really has none."], "caution": "The crystal's structure or ground state is in some doubt; see the notes after the results.", "structure": {"cell": {"a": 6.059, "b": 10.32, "c": 7.243, "beta": 107.59}, "sites": [["Cs", "4g", 0, 0.1709, 0], ["Ca", "4h", 0, 0.3353, 0.5], ["Np", "2c", 0, 0, 0.5], ["O", "4i", 0.2351, 0, 0.3413], ["O", "8j", 0.2014, 0.1501, 0.6581]], "relaxed_in": "r²SCAN+U (U = 1 eV on Np)", "starting_structure": "a calculated one from the Alexandria database"}, "values": {"filled_shells": {"Cs 5p": {"electrons_per_atom": 5.9, "centre_eV": -7.6, "lower_mark_eV": -8.7, "upper_mark_eV": -6.6}, "Np 6d": {"electrons_per_atom": 1.7, "centre_eV": -2.67, "lower_mark_eV": -3.4, "upper_mark_eV": -2.1}, "Np 5f": {"electrons_per_atom": 3.5, "centre_eV": -1.06, "lower_mark_eV": -2.1, "upper_mark_eV": 0.0}, "O 2p": {"electrons_per_atom": 4.9, "centre_eV": -1.57, "lower_mark_eV": -2.8, "upper_mark_eV": -0.4}}, "shares_within_0.3_eV_of_the_valence_band_top_percent": {"Np 5f": 49, "O 2p": 44, "Ca 3d": 2, "the rest": 5}, "shares_within_0.3_eV_of_the_conduction_band_bottom_percent": {"Np 5f": 84, "O 2p": 11, "Ca 3d": 2, "the rest": 3}, "shares_of_the_highest_filled_state_percent": {"Np 5f": 81, "O 2p": 17, "the rest": 2}, "shares_of_the_lowest_empty_state_percent": {"Np 5f": 83, "O 2p": 8, "Ca 3d": 4, "the rest": 5}, "other_spins_edge_below_the_valence_band_top_eV": 0.12, "other_spins_edge_above_the_conduction_band_bottom_eV": 0.16, "top_and_bottom_have_opposite_spins": false}, "ground_state": {"method": "r²SCAN+U", "program": "dft", "energy_above_hull_meV_per_atom": 52, "magnetic_order": "ferromagnetic", "kind_of_order_is_decided_in_this_method": false}, "notes_on_the_results": {"notes": ["The highest energy at which Cs 5p holds most of the states is −6.56 eV, and the next band begins 3.35 eV above that.", "The remaining notes are on the crystal's structure and ground state.", "The magnetic order is undecided, since the lowest states are too close to rank with confidence.", "The electrons with a U may settle in several states, and this is the lowest that a search found in this cell."]}, "run_times": {"this_property": ["r²SCAN+U single point with density of states, 2 runs (11 atoms, 100 k-points, 968-point k-mesh for the density of states, spin-polarised): 64 to 83 s each on 16 vCPUs (Intel Xeon).", "Of these, the runs added for the analysis of the shells (methods run: r²SCAN+U) used 17 vCPU-minutes.", "Of these, the runs added for the analysis of the band edges (methods run: r²SCAN+U) used 22 vCPU-minutes.", "A calculation may also rest on runs that weren't added for it."]}}